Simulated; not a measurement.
{"formula": "MnFe6Ga", "space_group": "P-6m2", "property": "electric field gradients and quadrupole couplings", "method": {"name": "r²SCAN", "program": "dft", "known_error": "In our tests on 74 crystals, none a known magnet or with a U, 83 quadrupole couplings lay typically 10% from the measured ones, but small ones can be far off, and in four salts with nearly degenerate d orbitals Fe's Mössbauer splittings were mostly 1.6 to 3 times too large."}, "notes": ["The gradients are for atoms at rest. Vzz is the tensor's principal value of largest size. A coupling is the size of eQVzz/h, for the isotope's tabulated quadrupole moment Q (Stone, IAEA, INDC(NDS)-0833, 2021). A site's number counts its element's sites in the structure's order.", "The gradients are those of the magnetic state, whose order, uneven filling of the orbitals or slight distortion can give a site a gradient or an asymmetry that the structure's symmetry forbids. Where it makes a site's atoms differ, the largest is given. An NQR line leaves out the hyperfine field of that order, which would split it.", "The remaining notes are on the crystal's structure and ground state.", "r²SCAN puts the magnetic metals Cr, Fe and Co too low in energy beside many of their compounds, so one that has been made can seem unstable, most of all where that element is among its competing phases.", "r²SCAN can give a metal moments that are too large, or that the real one lacks, and can choose the wrong order."], "caution": "Some of these results are doubtful; see the notes after them.", "structure": {"cell": {"a": 5.169, "c": 4.194}, "sites": [["Mn", "1a", 0, 0, 0], ["Fe", "3j", 0.5074, 0.4926, 0], ["Fe", "3k", 0.8249, 0.1751, 0.5], ["Ga", "1d", "1/3", "2/3", 0.5]], "relaxed_in": "r²SCAN", "starting_structure": "a calculated one from the Alexandria database"}, "values": {"sites": {"Mn": {"Vzz_1e21_V_per_m2": 0.52, "asymmetry": 0.0, "isotope": "55Mn", "quadrupole_coupling_size_MHz": 4.16, "highest_NQR_line_MHz": 1.25}, "Fe1": {"Vzz_1e21_V_per_m2": 2.14, "asymmetry": 0.62}, "Fe2": {"Vzz_1e21_V_per_m2": 2.39, "asymmetry": 0.68}, "Ga": {"Vzz_1e21_V_per_m2": -0.03}}}, "ground_state": {"method": "r²SCAN", "program": "dft", "energy_above_hull_meV_per_atom": 118, "magnetic_order": "ferrimagnetic"}, "notes_on_the_results": {"notes": ["By Löwdin's projections, Ga's p orbital along the axis of Vzz holds 1.04 electrons, and the two across it 0.99 each on average. These counts move charge from anions to cations, so they compare only between sites with like neighbours, and to about 0.03 electron. In our tests an imbalance of under 0.2 electron followed the gradient poorly.", "At Mn, Fe1 and Fe2, a coarser mesh of k-points may change the gradient by up to a quarter, or by 0.04 × 10²¹ V/m² where it is small.", "At Ga the asymmetry comes out as 0.00, with Vzz along c, and 69Ga's coupling and highest NQR line as 0.142 and 0.071 MHz. Only Vzz is given as a value, and it shows only that the gradient is near zero, since in a metal so small a one may be mostly the k-mesh's noise."]}, "run_times": {"this_property": ["r²SCAN single point with electric field gradients, 2 runs (8 atoms, spin-polarised): 54 s (2,160 k-points) and 1.7 min (5,120 k-points) on 16 vCPUs (AMD EPYC).", "r²SCAN single point (8 atoms, 1,200 k-points, spin-polarised): 86 s on 4 vCPUs (AMD EPYC).", "Together these used 47 vCPU-minutes."]}}